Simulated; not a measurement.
{"formula": "Ce6Ru2Pb", "space_group": "C2/m", "property": "orbital make-up of the electronic states", "method": {"name": "r²SCAN, with Löwdin's projections of the states", "program": "our DFT code", "known_error": "In our tests on 61 crystals, our DFT code and VASP agreed within 0.05 eV on a centre and 1 point on a share nine times in ten, but another choice of orbitals often changes a share by 10 to 60% of itself, and typically moves a centre by 0.1 eV, or by 0.3 for an early metal's d and 0.7 for a metal's p."}, "notes": ["Our DFT code projects the states on free atoms' orbitals, made orthogonal by Löwdin's method, and our own script averages over energy, so counts and shares are approximate.", "The values leave out spin–orbit coupling.", "The remaining notes are on the crystal's structure and ground state.", "r²SCAN leaves the 4f electron of trivalent Ce at the Fermi level, which can make an insulator a metal. A partly filled 4f shell has several states in r²SCAN, and a calculation can end in one that is up to 0.1 eV per atom above the lowest.", "r²SCAN can give a metal moments that are too large, or that the real one lacks, and can choose the wrong order."], "caution": "The crystal's structure or ground state is in some doubt; see the notes after the results.", "structure": {"cell": {"a": 10.593, "b": 4.977, "c": 8.922, "beta": 94.83}, "sites": [["Ce", "4i", 0.0582, 0, 0.3717], ["Ce", "4i", 0.2959, 0, 0.8776], ["Ce", "4i", 0.4023, 0, 0.3307], ["Ru", "4i", 0.2652, 0, 0.6229], ["Pb", "2a", 0, 0, 0]], "relaxed_in": "r²SCAN", "starting_structure": "a calculated one from the Alexandria database"}, "values": {"filled_shells": null, "shares_at_the_fermi_level_percent": null}, "ground_state": {"method": "r²SCAN", "program": "our DFT code", "energy_above_hull_meV_per_atom": 13, "magnetic_order": "ferrimagnetic", "kind_of_order_is_decided_in_this_method": false}, "notes_on_the_results": {"notes": ["A run for this analysis departs from the ground state's: a moment differs by 1.08 μB. So one of the two isn't converged, or they are in different states. For that reason its figures, which follow, don't count as the crystal's values. Filled states per atom, of the shells that this analysis covers, with their centre, and in brackets their mean energies around the 10% and the 90% mark: Ce 5d, 2.4 electrons at −1.86 eV (−3.50 to −0.38); Ce 4f, 1.1 electrons at −0.68 eV (−2.57 to −0.07); Ru 4d, 7.1 electrons at −2.65 eV (−3.46 to −1.51); Pb 6s, 1.5 electrons at −8.66 eV (−8.81 to −7.96); Pb 6p, 2.8 electrons at −1.85 eV (−2.92 to −0.79). Energies are from the Fermi level, and states are counted down to −12 eV, or −17 for Ce 5d, Pb 6s and Pb 6p. A shell may have gaps between its marks, and a little weight in a distant band can pull either one far out. The d shell of Ce is wide enough to take in part of its neighbours' states, so its count can be too high.", "A run for this analysis departs from the ground state's: a moment differs by 1.08 μB. So one of the two isn't converged, or they are in different states. For that reason its figures, which follow, don't count as the crystal's values. States at the Fermi level, per eV and per atom of each element: Ce 5d 0.574, Ce 4f 1.825, Ru 4d 0.230, Pb 6s 0.026 and Pb 6p 0.219. So the states there are 22% Ce 5d, 69% Ce 4f, 3% Ru 4d, 1% Pb 6p and 5% in other orbitals. The d shell of Ce is wide enough to take in part of its neighbours' states, so its share can be too high. All the states, of both spins, per eV and atom: 1.774 at the Fermi level. Below it they average 1.546 over 0.3 eV and 1.079 over 1.5 eV, and above it 1.922 and 5.083. Within 1.5 eV of the Fermi level, and averaged over about 0.1 eV, that density is highest (7.18) at +0.95 eV. It is lowest (0.73) at −1.20 eV.", "The remaining notes are on the crystal's structure and ground state.", "One compound that might be among its lowest competing phases, Ce₅RuPb₂ (from Alexandria, space group Pbam, with 16 atoms in its primitive cell), went uncalculated, so the energy above the hull may be too low.", "The magnetic order is undecided, since the lowest states are too close to rank with confidence."]}, "run_times": {"this_property": ["Our DFT code, r²SCAN single point with density of states (9 atoms, 256 k-points, 1,800-point k-mesh for the density of states, spin-polarised): 17 min on 16 vCPUs (Intel Xeon).", "Our DFT code, r²SCAN single point with density of states (9 atoms, 864 k-points, 1,800-point k-mesh for the density of states, spin-polarised): 17 min on 32 vCPUs (Intel Xeon).", "Our DFT code, r²SCAN single point with density of states, with its SCF unconverged (9 atoms, 864 k-points, 1,800-point k-mesh for the density of states, spin-polarised): 19 min on 16 vCPUs (Intel Xeon).", "Together these used 19 vCPU-hours."]}}